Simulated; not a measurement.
{"formula": "InGaUCl6", "space_group": "P-31c", "property": "magnetic ordering temperature, exchange couplings and magnons", "method": {"name": "r²SCAN+U (U = 1 eV on uranium) fit to collinear orders' energies, with a classical Monte Carlo", "program": "The DFT code and UppASD 6.0.2", "known_error": "Our tests had too few crystals with such spins to give its error."}, "notes": ["These values belong to the calculated collinear order, which may well not be the real one, and another order would have others.", "The couplings are from the energies of collinear orders, with the relaxed crystal held. 9 runs were made, in cells of up to 36 atoms. The k-meshes have 9 to 18 points.", "The remaining notes are on the crystal's structure and ground state.", "The ground state's moments on uranium are the spins alone, without the orbital moments that spin–orbit coupling brings. The real moments on uranium, and their order, may be quite different, or they may vanish.", "In our tests on UO₂, CeO₂ and CeF₃, the gap in r²SCAN+U was about 1 to 3 eV too narrow (against the measured gaps in Chen and Kaltsoyannis, J. Phys. Chem. C 126, 11426, 2022; Lukens et al., Chemical Science, 2023; and Itoh et al., Journal of Luminescence, 2009).", "With spin–orbit coupling a gap in r²SCAN+U is usually too narrow, so it needn't be nearer the real one than the gap without.", "r²SCAN+U can choose the wrong magnetic order, or give one to a crystal that really has none."], "caution": "Some of these results are doubtful; see the notes after them.", "structure": {"cell": {"a": 7.45, "c": 12.699}, "sites": [["In", "2b", 0, 0, 0], ["Ga", "2c", "1/3", "2/3", 0.25], ["U", "2d", "2/3", "1/3", 0.25], ["Cl", "12i", 0.0358, 0.3825, 0.6312]], "relaxed_in": "r²SCAN+U (U = 1 eV on uranium)", "starting_structure": "a calculated one from the Alexandria database"}, "values": {"curie_temperature_K": null}, "ground_state": {"method": "r²SCAN+U", "program": "dft", "energy_above_hull_meV_per_atom": 122, "magnetic_order": "ferromagnetic", "kind_of_order_is_decided_in_this_method": false}, "notes_on_the_results": {"notes": ["The fit is too poor for any of the figures below to be given as a value. Such a misfit comes from couplings of more than two spins, from orbitals that are filled differently in different orders, or from longer couplings than could be fitted.", "They are fitted to E = −Σ J e·e over pairs of unit vectors, so a positive J favours parallel spins. There are 2 couplings, out to 7.7 Å, which take in those of longer bonds. Of the couplings, 1 is too small to tell from none, and taken as none. The fit misses the energies by 0.03 meV per spin, where those energies span 0.09 meV per spin. The spins are U 2.0 μB, by the orders' net moments. Spin–orbit coupling is left out, and the functional describes the f moments of U badly, so what follows may be far from the truth.", "No coupling reaches 0.01 meV, so its spins are as good as free, and there are no values.", "The remaining notes are on the crystal's structure and ground state.", "The magnetic order is undecided, since the lowest states are too close to rank with confidence. The spins lie 7.5 Å or more apart and hardly couple, so they would be paramagnetic at all but the lowest temperatures.", "The gap depends on the order: in r²SCAN+U and on the same k-points, another state, with opposed spins and no net moment, has a gap that is 0.17 eV wider."]}, "run_times": {"this_property": ["r²SCAN+U single point, 2 runs (18 atoms, 18 k-points, spin-polarised): 23 to 33 s each on 4 vCPUs (AMD EPYC).", "r²SCAN+U single point, 7 runs (36 atoms, spin-polarised): from 33 s to 64 s (both of those: 12 k-points) on 16 vCPUs (Intel Xeon), summing to 5.7 min.", "Together these used 95 vCPU-minutes."]}}